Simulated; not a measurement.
{"what": "Modifying a surface, as before an etch: added O, on bare Ag(111)", "coverage": "12 O atoms in the cell, which is 13.9 per nm², or 1 for each (1×1) cell of the unreconstructed face", "series": "The coverage changes, through 1, 3, 4, 6, 9, 12, 18 and 24 in the cell.", "method": "Plane-wave PAW DFT in our DFT code, with a smooth cutoff centred on 570 eV, a shifted 4×4 mesh, a dipole correction, and Gaussian smearing of 0.2 eV, extrapolated to zero. Slabs and gases were relaxed in r²SCAN+rVV10. RPBE and rev-vdW-DF2 are single points on the r²SCAN+rVV10 structures and lattice, and of those only rev-vdW-DF2 has dispersion. The cell keeps the untreated lattice, so a modified layer can be strained. Energies have no zero-point, thermal or spin–orbit terms, and none is a barrier. Each slab's energy had a search for lower electronic states, spin-polarised ones included. Each gas is the lowest of a few shapes, in each functional's own lowest spin, which needn't be the measured ground state.", "starting_surface": "Ag₆₀, over 86.3 Å². The slab was cut from the bulk crystal, with 5 atomic layers. The lowest 2 are held at the bulk's places.", "search": "Basin hopping with short anneals, on the learned potentials PET-MAD-XS and PET-MAD-S (1.6), which have no spin, tried 21,701 structures, with the added atoms on the surface, in its bonds and beneath it. From the lowest, 200 more were tried on another learned potential. The lowest structures on like materials, at a lower coverage (repeated at other sites) and with other added elements were also tried here, first on a learned potential. The surface's own atoms could move, but none was added or lost. A structure didn't count if a molecule had come off, if two like added atoms had bonded, if one lay among the held atoms, or if it stood over 6 Å above the starting top. DFT calculated 20 of them and relaxed 3, with PET-MAD-S choosing the optimiser's steps. DFT ranked them without spin, apart from the few that had a search for lower states. The lowest in this cell needn't be the real surface's form, nor one that it can reach.", "known_errors": "This kind's check against measurements passed for structures, and missed for energies and levels. In r²SCAN+rVV10, 25 bond lengths of adatoms on metals, Si and Ge were off by a mean 1.3% (0.03 Å), and the commonest site was right in all 30 layers, though for I on Ni(100) the lowest structure was a rebuilt one, and not the measured overlayer. It overbound H, O, Cl and I on metals by a mean 12% of the bond to the free atom (0.41 eV in 14 cases, against a mark of 8%), and by 28% in the four with a halogen. On those 14, rev-vdW-DF2 erred by 12% and RPBE by 5%. They take the lowest calculated coverage, which can be below the measured one. In r²SCAN+rVV10, eight changes of a work function, ionisation energy or electron affinity were off by a mean 38% (0.51 eV, against a mark of 25%), and 11 of 12 measured signs were right. The largest error was 87% (2.6 eV), for O on diamond, where the search found a rebuilt layer that the real surface needn't have. Against nine measured enthalpies of reactions among main-group gases, the bare electronic energies were off by a mean 2% (0.16 eV) in r²SCAN+rVV10, 8% in RPBE, 5% in rev-vdW-DF2 and 2% in HSE06. Against four of tungsten's fluorides, which also lack spin–orbit coupling, r²SCAN+rVV10 overbound by a mean 7% (0.9 eV). Removal energies haven't been checked against measurements, and aren't etch rates. They can jump by several eV between coverages, with how well the hole heals. Of about 1,600 whose remaining atoms another calculation also reached, a fifth were over 10% lower with the rest in its lowest known form. RPBE's removal energies can be far below the others'. In one test each on Si, TiN and HfO₂, relaxing the slabs in RPBE at its own volume raised them by 1, 5 and 19% (up to 0.65 eV), which closed under a fifth of that difference. A second search, twice as hard and from another seed, ended over 0.05 eV a cell above or below the first in 3 of 78 plain overlayers, and in 33 of 76 rebuilt layers. Those 33 differed by a median 3% of the mean reaction energy (0.04 eV), and four by over 10%. On the same structures and one k-point, VASP differed from our DFT code by a mean 0.7% in both 173 reaction energies (0.01 eV) and 100 removal energies (0.03 eV). Lower structures can still have been missed. A rebuilt layer's shift of levels depends on the structure that its search ended in, which all the methods share. In 76 such layers a second search moved it by a mean 22% (0.24 eV) in r²SCAN+rVV10, and by up to 2 eV, with a change of sign. It moved 78 plain overlayers' shifts by a mean 4%, and seven of those by 0.05 to 0.5 eV. ", "lowest_structure_in_r²SCAN+rVV10": "Back bonds broken in the cell: 44. Added atoms that lie beneath a neighbour: 6. Atoms other than H, N, O, S and halogens that lie over 1.2 Å from the starting places that they best match: 16 Ag (up to 2.3 Å; 7 lifted by over 1.5 Å, and at most 2.2). With so many moved, another matching of the atoms could give far fewer broken and new bonds. New bonds among the surface's own atoms: 18 Ag–Ag.", "reaction_energies_eV (negative is downhill)": [{"reaction": "1/2 O₂(g) → O(surface)", "mean_from_the_starting_surface": {"r²SCAN+rVV10": -0.55, "RPBE": 0.0, "rev-vdW-DF2": -0.41}, "methods_on_its_sign": "too near zero to tell", "mean_from_9_to_12_in_the_cell": {"r²SCAN+rVV10": -0.52, "RPBE": 0.16, "rev-vdW-DF2": -0.31}}, {"reaction": "O(g) → O(surface)", "mean_from_the_starting_surface": {"r²SCAN+rVV10": -3.38, "RPBE": -2.89, "rev-vdW-DF2": -3.49}, "methods_on_its_sign": "they agree"}, {"reaction": "H₂O(g) → O(surface) + H₂(g)", "mean_from_the_starting_surface": {"r²SCAN+rVV10": 1.94, "RPBE": 2.37, "rev-vdW-DF2": 2.01}, "methods_on_its_sign": "they agree"}], "taking_off_an_atom": {"about": "The energy to take one atom of the surface into the gas, alone or with ligands from within 5 Å. PET-MAD-S ranked up to 12 unlike atoms that have enough within that reach, mostly with only their own and the nearest others, and DFT relaxed what the easiest of those left behind. That had no further search, so each value is an upper bound on its reaction's energy in this cell. A lone atom was taken from a modified site. Bonds and moves are net changes, since a like atom can drop into the hole. Only these products were tried.", "from_this_surface": [{"leaves_as": "Ag(g)", "its_unpaired_electrons_in_r²SCAN+rVV10": 1, "energy_eV": {"r²SCAN+rVV10": 3.56, "RPBE": 2.08, "rev-vdW-DF2": 3.1}, "methods_on_the_sign": "they agree", "bonds_cut": {"Ag–Ag": 5, "Ag–O": 2}, "net_bonds_gained_by_the_rest": {"Ag–O": 4}, "atoms_tried": 12, "largest_move_of_the_rest_Å": 0.83}, {"leaves_as": "AgO(g)", "its_unpaired_electrons_in_r²SCAN+rVV10": 1, "energy_eV": {"r²SCAN+rVV10": 4.96, "RPBE": 3.32, "rev-vdW-DF2": 4.48}, "methods_on_the_sign": "they agree", "bonds_cut": {"Ag–Ag": 4, "Ag–O": 3}, "net_bonds_gained_by_the_rest": {"Ag–Ag": -1}, "its_ligands": "It had 1 of its 1 ligand already.", "atoms_tried": 12, "largest_move_of_the_rest_Å": 0.71}], "from_the_starting_surface": [{"leaves_as": "Ag(g)", "its_unpaired_electrons_in_r²SCAN+rVV10": 1, "energy_eV": {"r²SCAN+rVV10": 3.88, "RPBE": 2.57, "rev-vdW-DF2": 3.41}, "methods_on_the_sign": "they agree", "bonds_cut": {"Ag–Ag": 9}, "atoms_tried": 1, "largest_move_of_the_rest_Å": 0.06}]}, "the_modified_layer": {"about": "All in r²SCAN+rVV10, as means over each group. For the surface's own atoms, two numbers are the values before and after the modification. Bonds are judged by distance. A back bond joins two of the starting surface's atoms, other than H and terminal groups, and counts as broken once it's 25% longer or another atom has gone into it. ICOHP (more negative for a stronger covalent bond, and not a bond energy) and the bond order ICOBI come from our DFT code's own, still provisional projection, and compare only between bonds of the same elements. Bader's charges are left out where their basins are in doubt. Löwdin's depend on the projection, and show only trends.", "added_atoms": [{"atoms": "4 O, bonded to 4 Ag", "height_over_those_Å": 0.6, "Bader_charge_e": -0.99, "Löwdin_charge_e": -0.96, "O–Ag": {"length_Å": 2.171, "range_Å": [2.06, 2.5], "ICOHP_eV": -1.89, "ICOBI": 0.3}}, {"atoms": "3 O, bonded to 6 Ag, with at least one of those over 0.6 Å above it", "height_over_those_Å": 0.05, "Bader_charge_e": -1.0, "Löwdin_charge_e": -1.0, "O–Ag": {"length_Å": 2.36, "range_Å": [2.15, 2.67], "ICOHP_eV": -1.04, "ICOBI": 0.16}}, {"atoms": "3 O, bonded to 5 Ag, with at least one of those over 0.6 Å above it", "height_over_those_Å": -0.04, "Bader_charge_e": -1.01, "Löwdin_charge_e": -1.02, "O–Ag": {"length_Å": 2.297, "range_Å": [2.16, 2.43], "ICOHP_eV": -1.18, "ICOBI": 0.18}}, {"atoms": "2 O, bonded to 3 Ag", "height_over_those_Å": 0.82, "Bader_charge_e": -0.95, "Löwdin_charge_e": -0.94, "O–Ag": {"length_Å": 2.088, "range_Å": [2.03, 2.19], "ICOHP_eV": -2.29, "ICOBI": 0.37}}], "lowest_and_highest_added_atom_over_the_starting_top_Å": [-2.95, 1.95], "mean_distance_to_the_nearest_like_added_atom_Å": {"O": 3.19}, "the_surface's_atoms": [{"atoms": "13 Ag, bonded to 1 O of the added atoms", "rise_Å": -0.06, "Bader_charge_e": [0.0, 0.18], "change_of_Löwdin_charge_e": 0.15, "back_bonds_an_atom": {"before": 11.8, "kept": 10.2, "broken": 1.6, "new": {"Ag": 0.6}}, "kept_back_bonds": {"to": "Ag", "length_Å": [2.88, 2.902], "ICOHP_eV": [-0.61, -0.56], "ICOBI": [0.083, 0.082]}}, {"atoms": "1 lifted Ag, bonded to 1 O of the added atoms", "rise_Å": 2.25, "Bader_charge_e": [0.02, 0.25], "change_of_Löwdin_charge_e": 0.23, "back_bonds_an_atom": {"before": 12.0, "kept": 9.0, "broken": 3.0, "new": {"Ag": 1.0}}, "kept_back_bonds": {"to": "Ag", "length_Å": [2.881, 3.035], "ICOHP_eV": [-0.59, -0.49], "ICOBI": [0.082, 0.081]}}, {"atoms": "13 Ag, bonded to 2 O of the added atoms", "rise_Å": 0.39, "Bader_charge_e": [0.0, 0.42], "change_of_Löwdin_charge_e": 0.39, "back_bonds_an_atom": {"before": 10.4, "kept": 7.5, "broken": 2.9, "new": {"Ag": 1.2}}, "kept_back_bonds": {"to": "Ag", "length_Å": [2.88, 3.037], "ICOHP_eV": [-0.6, -0.39], "ICOBI": [0.09, 0.058]}}, {"atoms": "6 lifted Ag, bonded to 2 O of the added atoms", "rise_Å": 1.7, "Bader_charge_e": [0.0, 0.51], "change_of_Löwdin_charge_e": 0.46, "back_bonds_an_atom": {"before": 10.5, "kept": 7.2, "broken": 3.3, "new": {"Ag": 1.2}}, "kept_back_bonds": {"to": "Ag", "length_Å": [2.881, 3.065], "ICOHP_eV": [-0.6, -0.31], "ICOBI": [0.089, 0.044]}}, {"atoms": "1 Ag, bonded to 3 O of the added atoms", "rise_Å": 0.09, "Bader_charge_e": [0.02, 0.47], "change_of_Löwdin_charge_e": 0.41, "back_bonds_an_atom": {"before": 12.0, "kept": 9.0, "broken": 3.0, "new": {"Ag": 1.0}}, "kept_back_bonds": {"to": "Ag", "length_Å": [2.879, 3.074], "ICOHP_eV": [-0.59, -0.33], "ICOBI": [0.083, 0.042]}}], "broken_back_bonds_in_the_cell": 44}, "levels_eV": {"work_function_before_and_after": {"r²SCAN+rVV10": [4.5, 5.33], "RPBE": [4.26, 5.0], "rev-vdW-DF2": [4.74, 5.49]}, "its_change": {"r²SCAN+rVV10": 0.82, "RPBE": 0.74, "rev-vdW-DF2": 0.75}}, "other_structures": {"others_that_r²SCAN+rVV10_relaxed_to_within_0.01_to_0.2_eV_a_cell": 0, "some_with_other_sites_or_bonds (which needn't be the next lowest)": [{"r²SCAN+rVV10_energy_above_this_one_eV_a_cell": 0.5, "added_atoms": "6 O bonded to 5 Ag, with at least one of those over 0.6 Å above it; 3 O bonded to 3 Ag; 3 O bonded to 4 Ag. Broken bonds of the surface's own: 38. New ones: 5."}]}, "structure": {"about": "Relaxed in r²SCAN+rVV10, in Cartesian Å, and without its 24 deepest atoms.", "cell": [[9.985, 0.0, 0.0], [-4.993, 8.648, 0.0], [0.0, 0.0, 29.0]], "added": ["O -2.98 7.78 13.35", "O 4.20 5.39 12.99", "O -1.66 5.01 12.97", "O 8.26 0.87 12.81", "O 1.10 7.30 12.74", "O 1.55 3.14 12.64", "O -0.78 5.18 8.82", "O 3.54 5.21 8.78", "O 8.98 0.88 8.65", "O 1.15 7.73 8.52", "O 6.30 3.77 8.49", "O 1.60 2.55 8.45"], "others": ["Ag 1.72 1.13 13.05", "Ag -0.96 7.54 13.00", "Ag 6.27 5.22 12.98", "Ag 3.76 7.47 12.88", "Ag -1.60 2.95 12.79", "Ag 1.27 5.20 12.59", "Ag 3.91 3.05 12.42", "Ag 6.02 1.11 12.30", "Ag -3.69 7.50 11.29", "Ag 3.61 0.75 10.97", "Ag -1.24 5.23 10.93", "Ag 3.94 5.40 10.90", "Ag 6.21 3.47 10.85", "Ag 8.76 0.84 10.79", "Ag 1.26 7.43 10.65", "Ag 1.26 2.73 10.59", "Ag 3.84 2.94 9.32", "Ag 6.01 1.23 9.26", "Ag -1.40 3.04 9.14", "Ag 1.37 5.13 9.12", "Ag 6.44 5.92 9.10", "Ag -1.19 7.47 9.08", "Ag 1.45 0.29 9.02", "Ag 3.93 7.37 9.00", "Ag 7.52 1.44 6.72", "Ag 5.05 2.86 6.72", "Ag 0.05 2.87 6.70", "Ag 4.98 0.03 6.69", "Ag 4.96 5.76 6.69", "Ag -0.04 5.78 6.67", "Ag -2.56 7.23 6.67", "Ag 2.53 4.30 6.67", "Ag -2.45 4.35 6.67", "Ag 2.58 1.44 6.67", "Ag 2.45 7.19 6.64", "Ag 4.98 8.64 6.61"]}, "run_times": ["r²SCAN+rVV10 relaxation of the starting surface in our DFT code, with other functionals' single points (60 atoms): 1,035 s on 16 vCPUs (AMD EPYC).", "r²SCAN+rVV10 relaxations of a gas in our DFT code, with other functionals' single points, 6 runs (1 to 3 atoms): 29 to 800 s each on 8 vCPUs (AMD EPYC, Intel Xeon).", "relaxations with the treatment undone, on the learned potential PET-MAD-S (1.6): 19 s on 32 vCPUs (AMD EPYC).", "r²SCAN+rVV10 relaxations of the surfaces that products leave behind, in our DFT code, with other functionals' single points, 2 runs (59 to 70 atoms): 558 to 2,017 s each on 32 vCPUs (AMD EPYC).", "basin hopping on the learned potentials PET-MAD-XS and PET-MAD-S (1.6), 2 runs (72 atoms): 1,135 to 1,574 s each on 16 vCPUs (Intel Xeon).", "random changes to structures, with no calculation: 5 s on 4 vCPUs (AMD EPYC).", "relaxations with a learned potential, and not DFT, 6 runs (72 atoms): 1 to 38 s each on one shared H100.", "r²SCAN+rVV10 relaxations of a coverage's candidates in our DFT code, with other functionals' single points (72 atoms): 5,063 s on 32 vCPUs (Intel Xeon Platinum 8488C)."]}